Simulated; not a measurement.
{"formula": "TiFe", "space_group": "Pm-3m", "property": "the elastic constants, and the bulk, shear and Young's moduli", "method": {"name": "small strains, starting from the crystal as relaxed in revPBE", "program": "our DFT code", "run_in": "revPBE", "as_run": ["Our DFT code strained the relaxed crystal, in revPBE."], "in_general": "The cell is strained slightly along each independent direction, its atoms are relaxed, and the elastic constants are read from the stresses, in the ground state's own method and magnetic order. The moduli are Hill's means for a dense polycrystal at 0 K. They say how a perfect crystal gives at first, and nothing of when it yields or breaks. Our DFT code, VASP or ABINIT gives the forces and stresses, and our own scripts fit the constants to them. Outside our DFT code they also relax the atoms, and they correct VASP's stress for its cutoff."}, "notes": ["Our DFT code strained the relaxed crystal, in revPBE."], "values": {"bulk_modulus_in_GPa": 185, "shear_modulus_in_GPa": 97, "Young's_modulus_in_GPa": 248}, "structure": {"cell": {"a": 2.971}, "sites": [["Ti", "1a", 0, 0, 0], ["Fe", "1b", 0.5, 0.5, 0.5]], "relaxed_in": "revPBE", "starting_structure": "a measured one from the Crystallography Open Database"}, "notes_on_the_results": {"notes": ["Elastic constants in GPa (atoms relaxed under strains of about 2%): C₁₁ = 372, C₁₂ = 90.8, C₄₄ = 75.4.", "A polycrystal, by Hill's mean: bulk modulus 185 GPa, shear modulus 97.0 GPa, Young's modulus 248 GPa, Poisson's ratio 0.28."]}, "run_times": {"this_calculation": ["Our DFT code, revPBE relaxation in a fixed cell for the elastic constants, 2 runs (2 atoms, 27×27×27 k-mesh, 1 step): 4 to 6 s each on 16 vCPUs (AMD EPYC)."]}}